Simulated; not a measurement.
{"reaction": "[BH2(OtBu)]2 → 2 BH2(OtBu)", "what": "Splitting the dimer of (tert-butoxy)borane, in the gas", "ligands": {"OtBu": "tert-butoxo"}, "about": "Each species is calculated as one uncharged molecule in vacuum, in its lowest form found, whatever its form in a real solid, liquid or vapour. Molecules are chosen to fill series, and some have never been made.", "series": ["Splitting the dimer of MH2(OtBu), in the gas", "Splitting the dimer of B(OtBu)Z2, in the gas", "Splitting the dimer of BH2Z, in the gas"], "method": {"program": "The DFT code, in Gaussian basis sets, with all electrons and scalar relativity (X2C).", "structures": "Shapes, conformers and spins were searched with the learned potential OrbMol-v2. The lowest few of each spin were then relaxed in PBE0-D3(BJ), which also gave the harmonic vibrations. That used x2c-TZVPPall on C and H, and the energies' basis on other atoms.", "energies": "Single points on those structures, each with a search for lower electronic states, in x2c-TZVPPall (quadruple zeta from K on) with added diffuse functions, and with no counterpoise correction. Open shells are unrestricted, and so is a singlet where that lowers it. Each species has the spin that is lowest in ωB97M-V, which is the main method. ωB97M(2) is a double hybrid.", "CCSD(T)": "On restricted Hartree–Fock orbitals, in x2c-TZVPPall, plus MP2's change on going to x2c-QZVPPall with added diffuse functions. Hf to Hg instead have cc-pwCVTZ-PP and cc-pwCVQZ-PP, with core potentials. The valence is correlated, with any shells just under it, and the rest is frozen. It isn't extrapolated to a complete basis.", "thermal_terms": "An ideal gas at 1 bar, of rigid rotors with PBE0-D3(BJ)'s unscaled harmonic vibrations. The entropy of modes under about 100 cm⁻¹ is damped by Grimme's formula. Only one conformer counts, so entropies and free energies of floppy molecules are rough. All the methods share these terms, and the spin–orbit shift.", "charges_and_bond_orders": "Intrinsic charges and spin populations come from the DFT code's own form of intrinsic atomic orbitals, and bond orders are Wiberg–Mayer indices in similar orbitals.", "spin_orbit_coupling": "Only degenerate radicals' first-order lowering is counted, from their PBE0 orbitals, or for a free atom from the DFT code's built-in PBE atom."}, "check_against_measurements": "This reaction counts as unchecked, as the check had too few cases like it. On 20 measured enthalpies of splitting dimers (halides of Li, Na, K, Al, Ga, In, Sn and Fe, and Al2Me6), ωB97M-V is off by a mean of 5 kJ/mol (3.1%), and passes the marks that were set beforehand.", "check_of_the_search": "Of 139 random reactions that were searched again, with 2.5 times the effort and other random starts, 0 of 263 species and 2 of 32 saddles came out over 4 kJ/mol lower. The largest fall in a barrier was 41 kJ/mol (13%). The reaction enthalpies moved by a mean of 0.1 kJ/mol (0.04%). That leaves out 1 whose repeat hadn't ended.", "products_less_reactants": {"enthalpy_at_298_K_kJ_per_mol": {"ωB97M-V": 50.4, "PBE0-D3(BJ)": 56.1, "r²SCAN-D4": 49.6, "ωB97M(2)": 47.2, "CCSD(T)": 49.3}, "agreement": "The 5 values agree on its sign. They span 9 kJ/mol, or 18% of ωB97M-V's.", "its_parts_kJ_per_mol": {"ωB97M-V electronic energy": 60.9, "spin–orbit shift": 0.0, "PBE0-D3(BJ) zero-point energy": -13.7, "heating to 298 K": 3.2}, "PBE0-D3(BJ)_entropy_at_298_K_J_per_mol_K": 208, "ωB97M-V_Gibbs_energy_at_1_bar_kJ_per_mol": {"298 K": -11, "500 K": -56, "700 K": -99}, "D3(BJ)_dispersion's_part_of_PBE0's_value_kJ_per_mol": 20.4}, "ceilings_on_the_rate": {"method": "A rough ceiling, as no path was searched: the equilibrium constant, times the rate at which the two products would rejoin if every collision of hard spheres 5 Å across did so, and at most kT/h. A barrier to rejoining, a change of spin or the need to line up makes the real rate lower, perhaps by powers of ten. It's the forward rate alone, in the high-pressure limit, so a small molecule at a reactor's pressure can be far slower, and a surface far faster. The rates aren't checked against measurements, and an error of 10 kJ/mol changes one 8-fold at 300 °C. The methods share their entropies, whose error can be tenfold too, and isn't in the spread.", "200 °C": "In every method it's at the cap that kT/h sets, 10^13.0 per s, so the energies don't limit it.", "300 °C": "In every method it's at the cap that kT/h sets, 10^13.1 per s, so the energies don't limit it.", "400 °C": "In every method it's at the cap that kT/h sets, 10^13.1 per s, so the energies don't limit it."}, "species": [{"species": "[BH2(OtBu)]2", "name": "(tert-butoxy)borane dimer", "formula": "C8H22B2O2", "spin": "singlet", "starts_relaxed": {"by the learned potential": 64, "by DFT, until clearly higher": 1}, "in_PBE0-D3(BJ)": {"bonds_to_the_centre": [{"ligand": "H", "count": 4, "distances_Å": {"B–H": 1.205}, "bond_order": 0.96, "relaxed_force_constant_N_per_m": 345, "ligand's_intrinsic_charge_e": -0.02}, {"ligand": "OtBu", "count": 2, "binds": "bridging", "distances_Å": {"B–O": [1.535, 1.535]}, "sum_of_those_bonds'_orders": 1.42, "ligand's_intrinsic_charge_e": -0.01}], "angles_degrees": {"H–B–H": [115], "H–B–O": [112, 113], "O–B–O": [88]}, "distance_between_the_centres_Å": 2.203, "bond_order_between_the_centres": 0.03, "centre's_charge_e": {"intrinsic": 0.06, "Bader": 2.06}, "dipole_moment_D": 0.06, "highest_filled_level_eV": -6.9, "orbital_gap_eV": 6.75, "zero_point_energy_kJ_per_mol": 789.9, "entropy_at_298_K_J_per_mol_K": 486, "strongest_harmonic_infrared_bands_[cm⁻¹,km/mol]": [[914, 240], [1019, 152], [1175, 709], [2494, 247], [2553, 369]], "atoms_Å": "B 0.000 0.000 0.000; H -0.488 -0.320 -1.054; H -0.713 0.657 0.715; C 0.894 2.758 -1.007; C 1.742 2.000 -0.004; C 3.218 2.114 -0.333; C 1.457 2.459 1.415; O 1.403 0.599 -0.173; H 1.088 2.401 -2.019; H -0.168 2.629 -0.788; H 1.126 3.822 -0.961; H 3.535 3.155 -0.262; H 3.814 1.526 0.367; H 3.413 1.756 -1.344; H 0.401 2.345 1.658; H 2.045 1.890 2.134; H 1.722 3.513 1.511; B 2.045 -0.566 0.593; H 2.516 -0.237 1.652; H 2.771 -1.223 -0.108; C 1.160 -3.345 1.549; C 0.313 -2.573 0.556; C -1.164 -2.701 0.874; C 0.607 -3.003 -0.870; O 0.643 -1.173 0.754; H 0.958 -3.008 2.566; H 2.221 -3.207 1.339; H 0.933 -4.410 1.481; H -1.475 -3.743 0.783; H -1.761 -2.104 0.183; H -1.366 -2.364 1.892; H 1.664 -2.879 -1.105; H 0.020 -2.424 -1.582; H 0.349 -4.057 -0.988"}}, {"species": "BH2(OtBu)", "name": "(tert-butoxy)borane", "formula": "C4H11BO", "spin": "singlet", "starts_relaxed": {"by the learned potential": 32, "by DFT, until clearly higher": 1}, "in_PBE0-D3(BJ)": {"bonds_to_the_centre": [{"ligand": "H", "count": 2, "distances_Å": {"B–H": 1.197}, "bond_order": 0.97, "relaxed_force_constant_N_per_m": 370, "ligand's_intrinsic_charge_e": 0.01}, {"ligand": "OtBu", "count": 1, "distances_Å": {"B–O": 1.338}, "bond_order": 1.32, "relaxed_force_constant_N_per_m": 702, "ligand's_intrinsic_charge_e": -0.13}], "angles_degrees": {"H–B–H": [122], "H–B–O": [116, 122]}, "centre's_charge_e": {"intrinsic": 0.14, "Bader": 2.05}, "dipole_moment_D": 1.93, "highest_filled_level_eV": -8.14, "orbital_gap_eV": 7.78, "zero_point_energy_kJ_per_mol": 388.1, "entropy_at_298_K_J_per_mol_K": 347, "strongest_harmonic_infrared_bands_[cm⁻¹,km/mol]": [[1228, 74], [1394, 87], [1408, 192], [2546, 107], [2635, 184]], "atoms_Å": "B 0.000 0.000 0.000; H -0.910 0.372 0.683; H 0.679 -0.940 0.314; C 2.617 0.518 -1.389; C 1.268 0.383 -2.075; C 1.117 1.418 -3.173; C 1.063 -1.018 -2.623; O 0.216 0.687 -1.128; H 2.722 -0.213 -0.586; H 3.422 0.353 -2.107; H 2.731 1.518 -0.969; H 1.227 2.424 -2.764; H 0.132 1.341 -3.634; H 1.875 1.271 -3.944; H 1.813 -1.237 -3.385; H 0.075 -1.107 -3.078; H 1.153 -1.764 -1.833"}}], "notes_on_the_results": {"remarks": ["The dimer is bridged by 2 OtBu."]}, "run_times": ["search over shapes, conformers and spins, with the learned potential OrbMol-v2, 2 runs (17 to 34 atoms): 58 to 262 s each on 4 vCPUs (AMD EPYC).", "PBE0-D3(BJ) relaxations and vibrations, in the DFT code (34 atoms): 166 s on 16 vCPUs (AMD EPYC).", "single points in four functionals, with PBE0's charges and bond orders, in the DFT code (34 atoms): 183 s on 16 vCPUs (AMD EPYC).", "PBE0-D3(BJ) relaxations and vibrations, in the DFT code (17 atoms): 68 s on 8 vCPUs (AMD EPYC).", "single points in four functionals, with PBE0's charges and bond orders, in the DFT code (17 atoms): 62 s on 8 vCPUs (AMD EPYC).", "CCSD(T) in a triple-zeta basis, and MP2 in a quadruple-zeta one, in the DFT code (34 atoms): 59 s on one H200.", "CCSD(T) in a triple-zeta basis, and MP2 in a quadruple-zeta one, in the DFT code (17 atoms): 106 s on 16 vCPUs (Intel Xeon)."]}